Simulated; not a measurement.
{"formula": "Mn2MoSe4", "space_group": "P1", "property": "magnetic moments under pressure", "method": {"name": "r²SCAN, from cells of slightly less and more volume with the shape and atoms relaxed, at 0 K", "program": "dft", "known_error": "In our tests of r²SCAN on three strongly magnetic metals, the net moment's fall with pressure was within 12% of the measured one in two of them, but three times too small in YFe₂, and in 29 crystals whose d ln m/d ln V was 1 or more, another meta-GGA found no magnetic order in half, and typically differed by a factor of two in the rest."}, "notes": ["The remaining notes are on the crystal's structure and ground state.", "Without a U, r²SCAN can turn an insulating sulfide or selenide with moments into a metal, as r²SCAN did GaV₄S₈ in our tests, though most such metals had no gap in HSE06 either.", "r²SCAN can give a metal moments that are too large, or that the real one lacks, and can choose the wrong order."], "caution": "The crystal's structure or ground state is in some doubt; see the notes after the results.", "structure": {"cell": {"a": 6.675, "b": 6.766, "c": 6.888, "alpha": 93.01, "beta": 93.03, "gamma": 92.7}, "sites": [["Mn", "1a", 0, 0, 0], ["Mn", "1a", 0.0477, 0.4019, 0.234], ["Mn", "1a", 0.2521, 0.0463, 0.3801], ["Mn", "1a", 0.9003, 0.1909, 0.5758], ["Mo", "1a", 0.6892, 0.1479, 0.2057], ["Mo", "1a", 0.8738, 0.8307, 0.3326], ["Se", "1a", 0.0825, 0.8837, 0.6508], ["Se", "1a", 0.1906, 0.7424, 0.1581], ["Se", "1a", 0.2212, 0.3732, 0.5507], ["Se", "1a", 0.3186, 0.2178, 0.0705], ["Se", "1a", 0.5927, 0.9778, 0.5221], ["Se", "1a", 0.6797, 0.816, 0.0087], ["Se", "1a", 0.7355, 0.4733, 0.4137], ["Se", "1a", 0.84, 0.3189, 0.9257]], "relaxed_in": "r²SCAN", "starting_structure": "a guess, made by putting other elements into another crystal's structure, and relaxing or resizing it with learned potentials"}, "values": {"log_moment_slope_with_log_volume": 0.74, "hydrostatic_bulk_modulus_GPa": 31.7}, "ground_state": {"method": "r²SCAN", "program": "dft", "energy_above_hull_meV_per_atom": 239, "magnetic_order": "antiferromagnetic"}, "notes_on_the_results": {"notes": ["With 2% less and more volume (steps of 0.02 in ln V), and the shape and atoms relaxed, in the same magnetic order, the pressure changes by +0.66 and −0.60 GPa, which is a bulk modulus of 31.7 GPa. Each 1% of volume changes a by 0.32%, b by 0.32% and c by 0.35%, and the angles too.", "The integral of the spin density's size, which is 1.27 μB per atom, changes by −1.49% when squeezed and by +1.46% when stretched, so d ln m/d ln V is 0.74.", "The remaining notes are on the crystal's structure and ground state.", "Against the structure on which the magnetic orders were first compared, the lowest one's relaxation strains the crystal by up to 1.2% and shifts atoms by up to 0.07 Å."]}, "run_times": {"this_property": ["r²SCAN relaxation in a fixed cell, 9 runs (28 atoms, 160 k-points, spin-polarised): from 3.0 min (3 steps) to 7.2 min (7 steps) on 16 vCPUs, summing to 44 min."]}}